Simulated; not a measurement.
{"formula": "SrMgAu2Ga", "space_group": "I-4m2", "property": "surface energy and work function", "of": {"face": "(0 0 1)", "terminations": ["half a plane of Au, with Sr at 1.40 Å beneath it as cut", "half a plane of Au, with MgGa at 1.59 Å beneath it as cut"]}, "method": {"name": "r²SCAN on a slab", "program": "dft", "known_error": "In our r²SCAN tests, work functions were 0.2 eV too low on average and up to 0.7 (37 faces of 16 crystals), and five elements' mean surface energies within 21% of measurement; compounds' are untested."}, "notes": ["The surface stress is rough: in our test on one face of a metal, it went from 0.8 to 1.9 N/m with the mesh and the thickness.", "The cut leaves half of one plane on each side, and a face that ends in a whole plane can have very different values.", "The cut breaks 10.7 Sr–Au (3.37 Å), 10.7 Sr–Ga (3.69 Å), 10.7 Sr–Mg (3.69 Å), 5.3 Au–Ga (2.68 Å), 5.3 Mg–Au (2.68 Å) and 2.7 Au–Au (2.81 Å) bonds per nm², for the two new faces together.", "The slab's two sides differ, so its energy and stress are their means, and any pair of numbers is in the order of the terminations.", "The slab is bare and stoichiometric. A learned potential (PET-OMat) chose its cut and starting positions, from which r²SCAN relaxed it, with its middle held. A reconstruction may have been missed, and no other thickness was tried.", "The values leave out spin–orbit coupling."], "values": {"mean_surface_energy_J_per_m2": 0.94, "work_function_eV": [3.44, 4.18], "mean_tensile_surface_stress_averaged_over_directions_N_per_m": 0.4, "outer_atoms_move_out_from_slab_middle_A": [{"Au": -0.13}, {"Au": -0.41}]}, "structure": {"cell": {"a": 4.329, "c": 11.967}, "sites": [["Sr", "2a", 0, 0, 0], ["Mg", "2c", 0, 0.5, 0.25], ["Au", "4e", 0, 0, 0.3827], ["Ga", "2d", 0, 0.5, 0.75]], "relaxed_in": "r²SCAN", "starting_structure": "a calculated one from the Alexandria database", "slab": {"atoms": 30, "thickness_A": 18.0, "surface_cell": {"a": 6.12, "b": 6.12, "gamma": 90.0}}}, "ground_state": {"method": "r²SCAN", "program": "dft", "energy_above_hull_meV_per_atom": 22, "magnetic_order": "none"}, "notes_on_the_results": {"notes": ["Another cut of this face gives 0.98 J/m², as the mean of its two sides.", "Another cut of this face gives 0.99 J/m²."]}, "run_times": {"this_property": ["The learned potential PET-OMat, first guess at the structure, which DFT may not use (5 atoms): 7 s on 4 vCPUs (Intel Xeon).", "The learned potential PET-OMat, screening and relaxations of candidate slabs, 3 runs (at most 112 atoms): from 34 s (1 face) to 2.4 min (13 faces) on 16 vCPUs, summing to 3.6 min.", "r²SCAN relaxation in a fixed cell, 6 runs (cell with vacuum): from 19 s (15 atoms, 81 k-points, 4 steps) to 3.3 min (40 atoms, 27 k-points, 6 steps) on 16 vCPUs, summing to 7.9 min.", "r²SCAN single point, 8 runs: from 25 s (10 atoms, 891 k-points) to 1.9 min (40 atoms, 65 k-points, cell with vacuum) on 16 vCPUs, summing to 7.7 min.", "r²SCAN single point, 3 runs (5 atoms): from 68 s (1,859 k-points) to 2.9 min (1,944 k-points) on 4 vCPUs (Intel Xeon), summing to 6.2 min.", "Together these used 5.5 vCPU-hours.", "These runs were for 6 cuts of its faces together."]}}